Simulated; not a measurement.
{"formula": "YV2Pd9", "space_group": "P4/mmm", "property": "relaxed structure and formation energy", "method": {"name": "r²SCAN", "program": "dft", "known_error": "On magnetic metals in our tests, it missed measured formation enthalpies by 0.08 eV per atom and volumes by 2% on average. Its competing phases and elements may have used any of our builds. Put on one zero, their energies agreed within 0.13 meV per atom in nine of ten, but about one magnetic run in fifty ended in another state."}, "notes": ["A learned potential took the relaxation's first steps, and DFT finished it. No distortion of lower symmetry was looked for, except any that an order of spins or orbitals brings, so the crystal may be unstable against one.", "The hull is built from a list of measured and predicted phases of these elements, in the same method. Most of those were relaxed by a learned potential and then loosely by DFT, which in a few left the potential's cell as it was.", "In our tests the cohesive energies of 22 transition metals missed by 0.4 eV per atom on average, and a compound carries its elements' errors in proportion.", "The states at the Fermi level are averaged over about 0.1 eV.", "A label such as Pd1 counts that element's sites, in the structure's order.", "The formation energy is relative to hcp Y (ferromagnetic in r²SCAN, unlike the real metal; the moments lower that metal by about 40 meV per Y atom), bcc V and fcc Pd (ferromagnetic in r²SCAN, unlike the real metal; the moments lower that metal by about 10 meV per Pd atom).", "Our list of phases has no other structure of this formula, so none was compared.", "r²SCAN can give a metal moments that are too large, or that the real one lacks, and can choose the wrong order."], "structure": {"cell": {"a": 3.946, "c": 11.888}, "sites": [["Y", "1a", 0, 0, 0], ["V", "2g", 0, 0, 0.3367], ["Pd", "1c", 0.5, 0.5, 0], ["Pd", "2e", 0, 0.5, 0.5], ["Pd", "2h", 0.5, 0.5, 0.34], ["Pd", "4i", 0, 0.5, 0.1814]], "relaxed_in": "r²SCAN", "before_relaxation": {"source": "a calculated one from the Alexandria database", "space_group": "P4/mmm", "cell": {"a": 3.978, "c": 11.92}, "sites": [["Y", "1a", 0, 0, 0], ["V", "2g", 0, 0, 0.3367], ["Pd", "1c", 0.5, 0.5, 0], ["Pd", "2e", 0, 0.5, 0.5], ["Pd", "2h", 0.5, 0.5, 0.3409], ["Pd", "4i", 0, 0.5, 0.1829]]}}, "values": {"formation_energy_eV_per_atom": -0.465, "energy_above_hull_meV_per_atom": 15, "cohesive_energy_eV_per_atom": 4.66, "band_gap_eV": 0.0, "states_at_fermi_level_per_eV_per_atom": 0.49, "unenhanced_sommerfeld_coefficient_mJ_per_K2_per_mol_of_atoms": 1.15, "density_g_per_cm3": 10.31, "volume_Å3_per_atom": 15.42, "magnetic_order": "antiferromagnetic", "kind_of_order_is_decided_in_this_method": true, "net_moment_μB_per_formula_unit": 0.0, "dimensions_of_bonding": 3, "is_polar": false, "nearest_neighbours_Å": {"V–Pd": 2.7, "Pd–Pd": 2.73, "Y–Pd": 2.79}, "neighbours": {"Y": "12 Pd (4 at 2.79 and 8 at 2.92 Å) [cuboctahedron]", "V": "12 Pd (4 at 2.70, 4 at 2.77 and 4 at 2.79 Å) [cuboctahedron]", "Pd1": "4 Y at 2.79 Å and 8 Pd at 2.92 Å [cuboctahedron]", "Pd2": "8 Pd (4 at 2.74 and 4 at 2.79 Å) and 4 V at 2.77 Å [cuboctahedron]", "Pd3": "8 Pd (4 at 2.73 and 4 at 2.74 Å) and 4 V at 2.79 Å [cuboctahedron]", "Pd4": "2 V at 2.70 Å, 8 Pd (2 at 2.73, 4 at 2.79 and 2 at 2.92 Å) and 2 Y at 2.92 Å [cuboctahedron]"}, "shortest_distances_of_other_pairs_Å": {"V–V": 3.88, "Y–Y": 3.95}, "lowest_mixture_of_other_formulas": [{"formula": "VPd3", "space_group": "I4/mmm", "share_of_atoms": 0.667, "formation_energy_eV_per_atom": -0.278, "structure_is_from": "the Materials Project"}, {"formula": "YPd3", "space_group": "Pm-3m", "share_of_atoms": 0.333, "formation_energy_eV_per_atom": -0.883, "structure_is_from": "the Materials Project"}], "energy_above_that_mixture_meV_per_atom": 15}, "run_times": {"relaxation_and_ground_state": ["The learned potential PET-OMat, first guess at the structure, which DFT may not use (12 atoms): 16 s on 4 vCPUs (AMD EPYC).", "r²SCAN single point, 7 runs (12 atoms): from 10 s (243 k-points, light settings) to 31 s (256 k-points, spin-polarised, light settings) on 4 vCPUs, summing to 2.6 min.", "r²SCAN single point, 13 runs (spin-polarised): from 12 s (24 atoms, 98 k-points, light settings) to 69 s (24 atoms, 400 k-points) on 16 vCPUs (AMD EPYC), summing to 5.6 min.", "r²SCAN relaxation, 2 runs (spin-polarised, 5 steps): 12 s (12 atoms, 196 k-points) and 44 s (24 atoms, 120 k-points) on 16 vCPUs (AMD EPYC).", "r²SCAN single point with band energies (24 atoms, 400 k-points, bands at 65 k-points, spin-polarised): 75 s on 16 vCPUs (AMD EPYC).", "Together these used 2.3 vCPU-hours."]}}